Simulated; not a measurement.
{"material": "Aea2 Si₂CN₄(100) on Fm-3m Rh(111)", "what": "A dielectric film's permittivity, and the inverse capacitance of its ideal interface, calculated in r²SCAN+rVV10", "check_against_measurements": "The interface capacitance from this method failed its check against measurements, so it is only an ideal, abrupt interface's and shouldn't be taken for a real device's. On six measured capacitors it did worse than guessing, being about 60 m²/F too low for two of amorphous Al₂O₃, for which sapphire stood in, and from 7 too low to 9 too high for the others. The permittivities were far better than guessing, but also missed the bars that were set beforehand: the static one through a few crystals with soft modes, and the electronic one narrowly.", "cell": {"method": "Both lattices are from r²SCAN+rVV10 in VASP, and the electrode is strained to fit the film. This is the pair's smallest fit, whose faces needn't be those that would grow. The learned potential PET-MAD, with D3's dispersion, relaxed 32 placings and chose the endings and how the two lie. r²SCAN+rVV10 in our DFT code then relaxed the stack to 0.01 eV/Å, within any symmetry that it nearly had, and with the electrode's last 3 Å held where that potential left it. The DFT runs have no spin. It wasn't searched for unstable modes, and nothing tests whether the two would react.", "film": {"bulk_lattice_lengths_A": [5.447, 13.937, 4.835], "atoms": 63, "thickness_between_outer_atoms_A": 22.9, "plane_at_the_interface_before_relaxing": "1 Si and 1 N"}, "electrode": {"bulk_lattice_lengths_A": [3.795, 3.795, 3.795], "atoms": 25, "thickness_between_outer_atoms_A": 8.7, "plane_at_the_interface_before_relaxing": "5 Rh", "strain_in_the_plane": "+4.0% and +3.9%"}, "shortest_distance_across": "2.12 Å, from the electrode's Rh to the film's N"}, "definitions": "The permittivity is along the film's normal. For a film of thickness t, 1/C per area is t/(ε ε₀) plus this one interface's inverse capacitance, and a capacitor's other interface adds its own. t counts from where the film would begin if all its atoms had the density of its middle, and each Å by which that plane is moved into the film adds 11.29/ε m²/F. A negative value only means that the film acts thinner than t. The added oxide thickness is the same quantity in Å of SiO₂. The electrode's imperfect screening is included. A small part of that, the Fermi level's rise within its bands, was worked out from its levels outside the program. Here t counts from 0.83 Å above the electrode's highest atom. Our DFT code's own output counts t from the input's dielectric_boundary, midway between the two sides, and lacks that small part, so it prints another value.", "with_relaxed_ions": {"method": "r²SCAN+rVV10, on 6×4 k-points with 0.15 eV of Gaussian smearing. A charged sheet over the film draws in 3×10¹² electrons per cm², and the values come from a straight line through the potential's change in the film. The ions relax in its field, at 0 K, with the film free along its normal and in shear but clamped in its plane. Constant forces cancel those that the first relaxation left.", "program": "Our DFT code (PAW, 500 eV)", "known_error": "The permittivity was a median of 4% from measurements at room temperature, on 39 crystals, but four of the five measured above 30 came out 18 to 110% too high. The inverse capacitance failed its check, and in trials on about 40 stacks a thicker film, a tighter relaxation or an electrode's finer k-mesh moved it by up to 0.8 m²/F, but for one that then fell into another structure.", "errors_from_the_lines_bend_and_any_leak_alone": {"permittivity": 0.01, "inverse_capacitance_m2_per_F": 0.06}, "static_permittivity": 5.12, "inverse_interface_capacitance_m2_per_F": -1.7, "added_oxide_thickness_A": -0.6}, "with_frozen_ions": {"method": "r²SCAN+rVV10, on 6×4 k-points with 0.15 eV of Gaussian smearing. A charged sheet over the film draws in 3×10¹² electrons per cm², and the values come from a straight line through the potential's change in the film. The ions are frozen.", "program": "Our DFT code (PAW, 500 eV)", "known_error": "The permittivity was 5% too high on average, against 36 measured crystals. This inverse capacitance wasn't compared with measurements. A k-mesh twice as fine moved it by up to 0.3 m²/F on ten electrodes. VASP repeated it within 0.5 on five of the six stacks that had a value in both codes.", "errors_from_the_lines_bend_and_any_leak_alone": {"permittivity": 0.005, "inverse_capacitance_m2_per_F": 0.08}, "electronic_permittivity": 2.89, "inverse_interface_capacitance_m2_per_F": -3.0, "added_oxide_thickness_A": -1.0}, "bulk_crystal": {"method": "The dielectric response of the film's bulk crystal in r²SCAN+rVV10, along the film's normal, at 0 K and in a fixed cell", "program": "our DFT code", "known_error": "Against measurements, the electronic value was 5% too high on average (41 crystals). The static one was a median of 5% off (43), but up to 60% too high where a mode is soft, and over three times too high in rutile.", "pressure_at_this_lattice_GPa": -0.2, "static_permittivity": 5.17, "electronic_permittivity": 2.85}, "structure": {"about": "As relaxed above. The first 63 atoms are the film's.", "cell_in_the_plane_A": [[4.835, 0.0], [2.418, 6.968]], "symbols": "N Si N C N Si N N Si N C N Si N N Si N C N Si N N Si N C N Si N N Si N C N Si N N Si N C N Si N N Si N C N Si N N Si N C N Si N N Si N C N Si N Rh Rh Rh Rh Rh Rh Rh Rh Rh Rh Rh Rh Rh Rh Rh Rh Rh Rh Rh Rh Rh Rh Rh Rh Rh", "positions_A": "4.11 1.45 39.06; 2.62 1.09 38.59; 1.92 -0.41 38.70; 4.54 5.36 38.64; 4.67 4.17 38.60; 4.82 2.55 38.04; 1.67 2.25 37.77; 4.11 2.50 36.43; 2.43 2.88 36.32; 2.16 4.56 36.17; 7.04 5.71 35.81; 4.62 -0.10 35.47; 4.85 1.57 35.19; 1.68 1.99 35.04; 4.11 2.01 33.69; 2.43 1.72 33.50; 2.11 0.14 32.98; 2.15 -1.07 33.06; 4.54 4.70 33.14; 4.85 3.12 32.58; 1.69 2.81 32.39; 4.10 2.89 31.04; 2.43 3.29 30.91; 2.19 4.96 30.68; 4.63 -0.85 30.34; 4.60 0.31 30.00; 4.85 1.98 29.78; 1.69 2.38 29.64; 4.11 2.46 28.29; 2.43 2.16 28.10; 2.13 0.58 27.53; 2.16 -0.62 27.65; 4.54 5.15 27.76; 4.85 3.57 27.20; 1.69 3.27 27.00; 4.10 3.35 25.65; 2.43 3.75 25.52; 2.19 5.42 25.30; 4.63 -0.39 24.96; 4.61 0.77 24.62; 4.85 2.44 24.39; 1.69 2.84 24.25; 4.11 2.92 22.91; 2.43 2.62 22.71; 2.13 1.04 22.14; 2.16 -0.16 22.25; 4.54 5.61 22.35; 4.85 4.03 21.81; 1.69 3.73 21.61; 4.10 3.78 20.27; 2.43 4.19 20.11; 2.21 5.86 19.87; 4.64 0.05 19.52; 4.60 1.20 19.17; 4.84 2.89 18.99; 1.68 3.25 18.86; 4.07 3.44 17.55; 2.43 3.02 17.32; 2.40 1.40 16.70; 2.47 0.23 17.06; 4.94 6.02 17.31; 4.77 4.52 16.37; 1.58 3.92 16.13; 2.18 0.27 6.00; 0.57 0.27 8.07; 1.37 1.67 10.20; 2.16 0.30 12.32; 0.54 0.27 14.40; 4.60 1.67 6.00; 2.99 1.67 8.07; 3.80 3.06 10.22; 4.57 1.70 12.38; 3.00 1.61 14.50; 4.60 4.46 6.00; 2.99 4.46 8.07; 3.79 5.84 10.20; 4.56 4.45 12.37; 3.00 4.50 14.67; 2.18 3.06 6.00; 5.40 3.06 8.07; 6.23 4.46 10.20; 2.19 3.07 12.33; 5.47 2.99 14.46; 2.18 5.85 6.00; 5.40 5.85 8.07; 3.77 0.26 10.18; 2.19 5.85 12.32; 5.42 5.91 14.38"}, "run_times": ["structure search with the learned potential PET-MAD and D3 (88 atoms): 212 s on 16 vCPUs (Intel Xeon).", "r²SCAN+rVV10 relaxation of the stack in our DFT code (88 atoms): 648 s on 16 vCPUs (AMD EPYC).", "r²SCAN+rVV10 gating of the stack with frozen ions in our DFT code (88 atoms): 342 s on 16 vCPUs (AMD EPYC).", "r²SCAN+rVV10 gating of the stack with relaxed ions in our DFT code (88 atoms): 1,030 s on 32 vCPUs (AMD EPYC).", "r²SCAN+rVV10 dielectric response of the bulk crystal in our DFT code (14 atoms): 118 s on 16 vCPUs (AMD EPYC)."]}